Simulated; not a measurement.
{"formula": "NaLa2WO6", "space_group": "P2_1/c", "property": "electric field gradients and quadrupole couplings", "method": {"name": "r²SCAN+U (U = 3 eV on W)", "program": "dft", "known_error": "In our tests on 74 crystals, none a known magnet or with a U, 83 quadrupole couplings lay typically 10% from the measured ones, but small ones can be far off, and in four salts with nearly degenerate d orbitals Fe's Mössbauer splittings were mostly 1.6 to 3 times too large."}, "notes": ["The gradients are for atoms at rest. Vzz is the tensor's principal value of largest size. A coupling is the size of eQVzz/h, for the isotope's tabulated quadrupole moment Q (Stone, IAEA, INDC(NDS)-0833, 2021). A site's number counts its element's sites in the structure's order.", "Spin–orbit coupling is left out, which can move the gradients at and beside W. In our tests it moved some heavy elements' by next to nothing, and Bi's in Bi₂Se₃ by over half.", "We haven't compared a gradient at W with measurement, so the known error doesn't cover it.", "The gradients are those of the magnetic state, whose order, uneven filling of the orbitals or slight distortion can give a site a gradient or an asymmetry that the structure's symmetry forbids. Where it makes a site's atoms differ, the largest is given. An NQR line leaves out the hyperfine field of that order, which would split it.", "The remaining notes are on the crystal's structure and ground state.", "The gap in r²SCAN+U may be too narrow, but a U on Mo or W can also open a gap in a crystal that is really a metal.", "The magnetic orders were compared without spin–orbit coupling, which is strong on W, and can change which is lowest.", "r²SCAN+U can choose the wrong magnetic order, or give one to a crystal that really has none.", "A U can give moments to a compound with one d electron that really has none, as it does the metal SrVO₃, and VO₂, whose ions really pair."], "caution": "Some of these results are doubtful; see the notes after them.", "structure": {"cell": {"a": 5.694, "b": 5.898, "c": 9.885, "beta": 124.67}, "sites": [["Na", "2a", 0, 0, 0], ["La", "4e", 0.2341, 0.0644, 0.7476], ["W", "2d", 0.5, 0, 0.5], ["O", "4e", 0.1652, 0.1697, 0.453], ["O", "4e", 0.2594, 0.7221, 0.4312], ["O", "4e", 0.3822, 0.0395, 0.2691]], "relaxed_in": "r²SCAN+U (U = 3 eV on W)", "starting_structure": "a calculated one from the Alexandria database"}, "values": {"sites": {"Na": {"Vzz_1e21_V_per_m2": -0.33, "asymmetry": 0.71, "Vzz_axis": "at 16° to its shortest bond (to O)", "isotope": "23Na", "quadrupole_coupling_size_MHz": 0.82, "highest_NQR_line_MHz": 0.443}, "La": {"Vzz_1e21_V_per_m2": -13.1, "asymmetry": 0.45, "isotope": "139La", "quadrupole_coupling_size_MHz": 65.2, "highest_NQR_line_MHz": 13.7}, "W": {"Vzz_1e21_V_per_m2": -27.9, "asymmetry": 0.28}, "O1": {"Vzz_1e21_V_per_m2": -0.99, "asymmetry": 0.75, "isotope": "17O", "quadrupole_coupling_size_MHz": 0.612, "highest_NQR_line_MHz": 0.169}, "O2": {"Vzz_1e21_V_per_m2": -2.2, "asymmetry": 0.63, "isotope": "17O", "quadrupole_coupling_size_MHz": 1.36, "highest_NQR_line_MHz": 0.383}, "O3": {"Vzz_1e21_V_per_m2": -2.15, "asymmetry": 0.83, "isotope": "17O", "quadrupole_coupling_size_MHz": 1.33, "highest_NQR_line_MHz": 0.361}}}, "ground_state": {"method": "r²SCAN+U", "program": "dft", "energy_above_hull_meV_per_atom": 8, "magnetic_order": "antiferromagnetic", "kind_of_order_is_decided_in_this_method": false}, "notes_on_the_results": {"notes": ["Where the asymmetry is near 1, Vzz's sign and axis say little.", "The remaining notes are on the crystal's structure and ground state.", "The lowest calculated mixture of competing phases rests on the fitted energy of W, with which that metal's compounds are usually off by 0.1 eV for each of its atoms, and seldom by over 0.3. Alloys and other metal-rich compounds of W are left out in r²SCAN+U, and one of them might lower the mixture.", "The magnetic order is undecided, since the lowest states are too close to rank with confidence.", "The gap depends on the order: in r²SCAN+U and on the same k-points, another state, with a net moment of 1.0 μB per formula unit, has a gap that is 0.26 eV narrower.", "The electrons with a U may settle in several states, and this is the lowest that a search found in this cell."]}, "run_times": {"this_property": ["r²SCAN+U single point with electric field gradients (20 atoms, 150 k-points, spin-polarised): 89 s on 16 vCPUs (Intel Xeon)."]}}